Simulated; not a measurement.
{"formula": "Ca4TbO(BO3)3", "space_group": "Cm", "property": "second-order optical susceptibility", "method": {"name": "r²SCAN perturbation theory to third order, for the electrons at low frequency with the ions held", "program": "Our DFT code, with our own scripts for the figures over directions", "known_error": "In our tests on 17 crystals with gaps over 1.5 eV in r²SCAN, a main entry was typically 15% from the one measured with infrared light and at worst 3 times it, in NaNO₂, and small entries were far rougher."}, "notes": ["The response has local fields but no excitons, and keeps r²SCAN's own gap, which is about 5.1 eV on its k-mesh, though a mesh can miss the band edges.", "d is half of χ⁽²⁾, in Voigt's notation with x along a, y along b and z normal to both. Symmetry, and Kleinman's at low frequency, gives the entries that aren't listed, and all change sign in the inverted crystal.", "A powder's d is Kurtz and Perry's root mean square over orientations, which ignores phase matching. The largest d is a size, without its sign.", "The tests that give the known error had no compound of Tb.", "The remaining notes are on the crystal's structure and ground state.", "Tb is calculated as trivalent, with its 4f electrons held in the core, so their moment and levels are left out. Its PAW file is pslibrary's, regenerated with an added f projector that was set by agreement with VASP.", "Tb's filled 4f level can really lie above the anions' bands, and narrow the gap greatly.", "The gap in r²SCAN is usually too narrow, unless a real 4f level lies inside it."], "structure": {"cell": {"a": 8.064, "b": 15.968, "c": 3.536, "beta": 101.28}, "sites": [["Ca", "4b", 0, 0.1122, 0], ["Ca", "4b", 0.1215, 0.3171, 0.3268], ["Tb", "2a", 0.3605, 0, 0.6739], ["B", "2a", 0.7324, 0, 0.3723], ["B", "4b", 0.309, 0.1938, 0.7545], ["O", "2a", 0.1879, 0, 0.0945], ["O", "2a", 0.5581, 0, 0.2757], ["O", "4b", 0.1508, 0.1722, 0.5574], ["O", "4b", 0.3188, 0.4252, 0.4205], ["O", "4b", 0.3298, 0.2683, 0.9521], ["O", "4b", 0.4458, 0.1414, 0.75]], "relaxed_in": "r²SCAN", "starting_structure": "a calculated one from the Open Quantum Materials Database"}, "values": {"powder_d_pm_per_V": 1.48, "largest_d_with_pump_and_harmonic_polarised_alike_pm_per_V": 2.2, "light_polarised_for_that_d": "at θ = 77° from z and φ = 61° from x", "d_pm_per_V": {"d12": 1.8, "d32": 1.17, "d13": -0.96, "d33": -0.7, "d11": -0.59, "d31": -0.54}, "refractive_indices_for_light_polarised": {"at θ = 27° from z and φ = 180° from x": 1.719, "along b": 1.748, "at θ = 63° from z and φ = 0° from x": 1.756}, "miller_ratio_pm_per_V": 0.176}, "ground_state": {"method": "r²SCAN", "program": "our DFT code", "energy_above_hull_meV_per_atom": 2, "magnetic_order_without_4f_moments": "none"}, "notes_on_the_results": {"notes": ["Miller's ratio is the powder's d over the cube of the mean linear susceptibility. The run bounds its own numerical error at 0.07 pm/V in an entry of d."]}, "run_times": {"this_property": ["Our DFT code, r²SCAN DFPT Raman tensors and χ⁽²⁾ with their ground state (18 atoms, 20 k-points, 24-point k-mesh for the field's response in a reduced basis): 7.2 min on 16 vCPUs (AMD EPYC)."]}}